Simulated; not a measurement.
{"formula": "SrBe2N2", "space_group": "I4/mcm", "property": "point defect", "of": {"defect": "Si on N's site"}, "method": {"name": "HSE06 supercell at one k-point, with the atoms held where r²SCAN left them after a search in PBEsol, and corrected for its size", "program": "VASP 6.6.1, with our DFT code for the band gap and the permittivities, and pydefect 0.10.1 for the correction"}, "notes": ["Charges from +3 to −1 were calculated, in a supercell of 80 atoms whose images lie 10.9 Å apart. There, at one mean-value k-point, away from Γ, VASP relaxed 19 defect structures with PBEsol, and then, with r²SCAN, the best at each charge that the defect held. A relaxation stops, often at its first step in the second functional, once it is predicted to gain under 4 meV more in the first or 8 meV in the second, and that gain is counted. One that runs out of steps may have up to 50 meV left. The size correction (after Kumagai and Oba) uses a static permittivity of 10.3 to 15.2 by axis.", "The remaining notes are on the crystal's structure and ground state.", "The gap in r²SCAN is typically 20 to 30% too narrow, by our tests."], "caution": "Some of these results are doubtful; see the notes after them.", "structure": {"cell": {"a": 5.598, "c": 7.564}, "sites": [["Sr", "4a", 0, 0, 0.25], ["Be", "8h", 0.127, 0.627, 0], ["N", "8h", 0.3321, 0.8321, 0]], "relaxed_in": "r²SCAN", "starting_structure": "a measured one from the Crystallography Open Database"}, "values": {"host_band_gap_eV": 3.06, "stable_charges": null, "transition_levels": [{"charges": "+3/0", "above_valence_band_eV": null, "below_conduction_band_eV": null}, {"charges": "0/-1", "above_valence_band_eV": 2.29, "below_conduction_band_eV": 0.78}]}, "ground_state": {"method": "r²SCAN", "program": "our DFT code", "energy_above_hull_meV_per_atom": 0, "magnetic_order": "none"}, "notes_on_the_results": {"notes": ["VASP then ran HSE06 on five of the defect's structures and on the perfect cell, with the atoms held. Those are the states that were stable in r²SCAN or might become so, and the hybrid hasn't tested any other charge. The valence-band top is the perfect cell's highest level, moved by r²SCAN's step from its k-point to the true top, and the gap of 3.1 eV is HSE06's by our DFT code.", "The study in r²SCAN has these doubts. The closed shell at a charge of +1 came out unstable beside a stable open one, from whose structure it wasn't started. So a lower form or spin of it may have been missed, and its energy and levels aren't settled. The hybrid ran only on its structures, so a level beside a charge of +1 isn't settled here either.", "As the Fermi level rises through the gap, the defect's charge seems to go from +3 to 0, then −1. (+3/0) isn't settled, and came out 1.90 eV above the valence-band top and 1.16 eV below the conduction-band bottom. It takes more than one electron at once (negative U), and there the charge +2 lies 0.20 eV higher and +1 lies 0.67 eV higher. (0/−1) lies 2.29 eV above the valence-band top and 0.78 eV below the conduction-band bottom.", "Counting from the valence-band top, the study from r²SCAN's energies, in the same gap, has (+3/0) at 1.88 eV; (0/−1) at 2.42 eV. Not all of that study's levels are settled.", "At a charge of −1, it has 3 Be at 2.06 to 2.11 Å and 2 Sr at 2.71 Å, where N had 3 Be at 1.62 to 1.67 Å and 2 Sr at 2.81 Å, and lies 0.9 Å off the site. At a charge of 0, with one unpaired electron and 42% of the atoms' spin on one Si, it has 3 Be at 2.03 to 2.08 Å and 2 Sr at 2.75 Å, where N had 3 Be at 1.62 to 1.67 Å and 2 Sr at 2.81 Å, and lies 0.6 Å off the site. At a charge of +3, it has 2 N at 1.84 Å and 1 Be at 2.18 Å, where N had 3 Be at 1.62 to 1.67 Å (of which 3 Be are now 2.39 to 3.36 Å away), and lies 1.7 Å off the site, and one Be atom has moved 2.2 Å away from the defect's site.", "No charge more positive than +3 was calculated, though it may reach one, so a level may be missing. Only the nearest neighbours are listed, so longer bonds may be left out.", "HSE06 often makes so wide a gap too narrow, by a few tenths of an eV or, in the widest, by over 2 eV, so levels may lie further from one edge or both than is given, and one just inside the true gap may be missed."], "on_the_method": {"known_error": "Only two deep acceptors' levels were checked, which were 0.06 and 0.13 eV deeper than measured."}}, "run_times": {"this_property": ["Our DFT code, r²SCAN single point (10 atoms, 75 k-points): 5 s on 4 vCPUs (Intel Xeon 6975P-C).", "Our DFT code, HSE06 single point with band energies (10 atoms, 75 k-points, bands at 6 k-points): 44 s on 16 vCPUs (AMD EPYC).", "Our DFT code, r²SCAN single point with band energies (10 atoms, 6×6×6 k-mesh, bands at 4 k-points): 7 s on 4 vCPUs (Intel Xeon 6975P-C).", "Our DFT code, r²SCAN DFPT Γ-point phonons, permittivity and Born charges with their ground state (10 atoms, 5×5×5 k-mesh, further k-points of its own for the field's response): 14 s on 16 vCPUs (AMD EPYC).", "pydefect, finite-size charge corrections, 24 runs: 2 to 3 s each on 4 vCPUs, summing to 60 s.", "Its runs, timed or not, include those on the perfect crystal, and the semilocal search for the defect's structures."]}}